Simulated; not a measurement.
{"formula": "Cu2CdO3", "space_group": "Pmmn", "property": "orbital make-up of the electronic states", "method": {"name": "r²SCAN+U (U = 3 eV on Cu), with Löwdin's projections of the states", "program": "our DFT code", "known_error": "In our tests on eleven compounds of Cr to Ni, VASP's U, which acts on other orbitals than our DFT code's, gave the d states 1 to 9 points more of the valence edge, in one made the lowest empty state another band's, and moved the d states' centre up by up to 0.4 eV and the anion's p down by up to 0.6 in the five where those were compared, while another choice of orbitals often changes a share by 10 to 60% of itself."}, "notes": ["Our DFT code projects the states on free atoms' orbitals, made orthogonal by Löwdin's method, and our own script averages over energy, so counts and shares are approximate.", "A shell's centre is the mean energy of the middle 80% of its filled states, over all its element's atoms, and its marks are the means around their 10% and 90% points. Its count includes its share of the bonds, so a formally empty shell has one too.", "What a shell has below the lowest energy that is counted, as in the 2s bands of N, O and F, is left out, so its count can be short.", "In our tests against measurement (in arXiv:1505.05245 and arXiv:2007.11150), r²SCAN put the d states of Zn and Cd 1.6 to 3.2 eV too high.", "Energies are from the valence-band top, and states are counted down to −12 eV, or −17 for Cd 4d. A shell may have gaps between its marks, so its centre is a mean and needn't be a level. Weight in a distant band can pull a mark far out, and the centre too.", "The U lowers the filled states of the shell that it acts on and raises the empty ones, so these figures depend on its size.", "The shares of the highest filled and the lowest empty state are means over any states that are degenerate with them. Those within 0.3 eV can differ, since a flatter band nearby can outweigh that state.", "The rest of the states lies in shells that aren't named, such as most elements' outer s, or in no orbital, as between the atoms. At the lowest empty state it is so large that the named shells are a poor description. Most metals' empty p shells aren't projected on, so their neighbours' counts and shares take in part of that weight.", "The remaining notes are on the crystal's structure and ground state.", "In our tests on ten oxides and oxychlorides of divalent Cu, the gap in r²SCAN with a U missed measured ones by 0.4 eV on average, and was from 1.0 too narrow to 0.4 too wide.", "r²SCAN+U can choose the wrong magnetic order, or give one to a crystal that really has none."], "caution": "The crystal's structure or ground state is in some doubt; see the notes after the results.", "values": {"filled_shells": {"Cu 3d": {"electrons_per_atom": 9.2, "centre_eV": -3.55, "lower_mark_eV": -5.6, "upper_mark_eV": -1.7}, "Cd 4d": {"electrons_per_atom": 9.9, "centre_eV": -6.98, "lower_mark_eV": -7.5, "upper_mark_eV": -4.9}, "O 2p": {"electrons_per_atom": 5.2, "centre_eV": -2.98, "lower_mark_eV": -6.2, "upper_mark_eV": -0.8}}, "shares_within_0.3_eV_of_the_valence_band_top_percent": {"O 2p": 70, "Cu 3d": 24, "Cd 4d": 2, "the rest": 4}, "shares_within_0.3_eV_of_the_conduction_band_bottom_percent": {"Cu 3d": 50, "O 2p": 23, "the rest": 26}, "shares_of_the_highest_filled_state_percent": {"O 2p": 73, "Cu 3d": 22, "Cd 4d": 2, "the rest": 3}, "shares_of_the_lowest_empty_state_percent": {"Cu 3d": 8, "O 2p": 2, "the rest": 90}}, "structure": {"origin_choice": 2, "cell": {"a": 3.993, "b": 9.938, "c": 3.541}, "sites": [["Cu", "4e", 0.25, 0.5836, 0.1644], ["Cd", "2a", 0.25, 0.25, 0.3185], ["O", "2b", 0.25, 0.75, 0.4375], ["O", "4e", 0.25, 0.0801, 0.8759]], "relaxed_in": "r²SCAN+U (U = 3 eV on Cu)", "starting_structure": "a calculated one from the Materials Project"}, "ground_state": {"method": "r²SCAN+U", "program": "our DFT code", "energy_above_hull_meV_per_atom": 37, "magnetic_order": "antiferromagnetic"}, "notes_on_the_results": {"notes": ["The remaining notes are on the crystal's structure and ground state.", "The electrons with a U may settle in several states, and this is the lowest that a search found in this cell."]}, "run_times": {"this_property": ["Our DFT code, r²SCAN+U single point with density of states (24 atoms, 75 k-points, 726-point k-mesh for the density of states, spin-polarised): 2.6 min on 16 vCPUs (Intel Xeon)."]}}